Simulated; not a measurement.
{"formula": "Sc3FeZn2", "space_group": "P4/mmm", "property": "magnetic ordering temperature, exchange couplings and magnons", "method": {"name": "r²SCAN linear response, with a classical Monte Carlo", "program": "The DFT code and UppASD 6.0.2"}, "notes": ["The spins are turned slightly, with all the electrons free to relax, and the energy is mapped on E = −Σ J e·e over pairs of unit vectors, so a positive J favours parallel spins.", "The Curie–Weiss temperature is much rougher than an ordering temperature, and can have the wrong sign where couplings compete.", "A coupling's neighbours are the number of such pairs that an atom of its first site has, on average.", "An element's sites are numbered as they come in the structure.", "The remaining notes are on the crystal's structure and ground state.", "r²SCAN puts the magnetic metals Cr, Fe and Co too low in energy beside many of their compounds, so one that has been made can seem unstable, most of all where that element is among its competing phases.", "r²SCAN can give a metal moments that are too large, or that the real one lacks, and can choose the wrong order."], "caution": "Some of these results are doubtful; see the notes after them.", "structure": {"cell": {"a": 3.271, "c": 10.034}, "sites": [["Sc", "1a", 0, 0, 0], ["Sc", "2g", 0, 0, 0.3452], ["Fe", "1d", 0.5, 0.5, 0.5], ["Zn", "2h", 0.5, 0.5, 0.1719]], "relaxed_in": "r²SCAN", "starting_structure": "a calculated one from the Alexandria database"}, "values": {"curie_temperature_K": 720, "mean_field_temperature_K": 1190, "curie_weiss_temperature_K": 1190, "model_keeps_the_order": true, "magnon_bandwidth_meV": 475, "mean_spins_by_hirshfeld_partitioning_μB": {"Fe": 2.12}, "chief_couplings": [{"pair": "Fe–Fe", "distance_Å": 3.27, "neighbours": 4, "J_meV": 61.2}, {"pair": "Fe–Fe", "distance_Å": 4.63, "neighbours": 4, "J_meV": 4.8}, {"pair": "Fe–Fe", "distance_Å": 6.54, "neighbours": 4, "J_meV": 9.1}, {"pair": "Fe–Fe", "distance_Å": 11.05, "neighbours": 8, "J_meV": -1.8}]}, "ground_state": {"method": "r²SCAN", "program": "dft", "energy_above_hull_meV_per_atom": 67, "magnetic_order": "ferromagnetic", "kind_of_order_is_decided_in_this_method": false}, "notes_on_the_results": {"notes": ["In this calculation it is a metal. The moments on Sc1 (0.12 μB) and Sc2 (0.52 μB) count as induced, and not as spins. Induced moments are by Hirshfeld's partitioning. The spins of Fe are given the atoms' own moments, by Hirshfeld's partitioning, since the DFT code's figure for the moment that turns with each is much smaller, or of the other sign. The magnons depend on that choice, and are rough.", "All of one atom's couplings add up to: Fe +308 meV. The model fades them out between 12 and 24 Å, and each sum is of the faded ones, though the chief couplings are given whole.", "In the model this order is stable against every small turn, so no spiral, canting or other order lies lower.", "In one direction its order has next to no stiffness, since its layers or chains are hardly coupled or since couplings cancel, and a lone layer or chain of such spins never quite orders. So the Monte Carlo's figure is only an estimate: the temperature at which the order spreads across the finite sample that was simulated, or across one of its layers. Whether and where the real crystal orders would depend on its anisotropy and on quantum fluctuations, which are left out.", "The magnons are from linear spin-wave theory without anisotropy, and the stiffness D of ħω = Dq² is 1490 meV Å², the geometric mean of three principal values that run from 330 to 3200. That is an exchange stiffness A of 4.5 pJ/m. The stiffness is for the crystal's own net moment, which is 0.38 times the sum of the model's spins. With the two so far apart, neither stiffness is given as a value. The higher magnons would be broadened by the electrons' spin flips.", "The response is on a k-mesh of 1,125 points, with a smearing of 0.1 eV.", "A metal's distant couplings converge slowly. In our test on 142 metals of up to 16 atoms, by the force theorem, a k-mesh 1.5 times as fine, with the couplings faded out by 36 Å, changed the mean-field temperature by a median 1%. It changed those stiffnesses and magnon speeds that we would give as values by a median 3%, and one in ten by over 14%, and it reversed the order's stability against small turns in 9 of the metals.", "The remaining notes are on the crystal's structure and ground state.", "The magnetic order is undecided, since the lowest states are too close to rank with confidence."]}, "run_times": {"this_property": ["r²SCAN single point (6 atoms, 128 k-points, spin-polarised, light settings): 6 s on 4 vCPUs (AMD EPYC).", "r²SCAN single point with exchange couplings (6 atoms, 1,125 k-points, spin-polarised): 8.1 min on 4 vCPUs (Intel Xeon).", "UppASD, classical Heisenberg Monte Carlo temperature scan with the model's ground state and spin waves (1 spin and 274 couplings per cell, supercells of some thousands of spins): 6.0 min on 2 vCPUs (AMD EPYC).", "Together these used 45 vCPU-minutes."]}}